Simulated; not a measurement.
{"formula": "Rb2VBr6", "space_group": "Immm", "property": "band gap", "method": {"name": "HSE06, without phonons or spin–orbit coupling", "program": "dft", "known_error": "In our tests on 44 magnetic insulators of 3d metals, HSE06 missed the measured gap, mostly an edge of absorption, by 0.7 eV on average, and was usually too wide."}, "notes": ["The least direct gap is taken within one spin.", "HSE06 can hold up moments and open a false gap in a compound that is really a metal, as many with one d electron or a mixed valence are.", "Coordinates of k are in the reciprocal axes of the conventional cell.", "The remaining notes are on the crystal's structure and ground state.", "r²SCAN+U+rVV10 can choose the wrong magnetic order, or give one to a crystal that really has none.", "A U can give moments to a compound with one d electron that really has none, as it does the metal SrVO₃, and VO₂, whose ions really pair.", "With a U, an order of the d orbitals can distort a crystal far more than it really does."], "caution": "The crystal's structure or ground state is in some doubt; see the notes after the results.", "structure": {"cell": {"a": 7.223, "b": 7.27, "c": 10.515}, "sites": [["Rb", "4i", 0, 0, 0.2507], ["V", "2b", 0, 0.5, 0.5], ["Br", "4j", 0.5, 0, 0.2381], ["Br", "8n", 0.2585, 0.2415, 0]], "relaxed_in": "r²SCAN+U+rVV10 (U = 1 eV on V)", "starting_structure": "a calculated one, made by putting other elements into a structure from the Materials Project or the Crystallography Open Database and relaxing it with the learned potential PET-OMat"}, "values": {"band_gap_eV": 1.48, "gap_type": "indirect, but nearly direct", "valence_top_at": "Γ", "conduction_bottom_at": "zone-boundary point k = (0, 0, 1)", "least_direct_gap_eV": 1.51, "least_direct_gap_at": "zone-boundary point k = (0, 0, 1)", "sizes_of_the_largest_moments_within_atomic_spheres_μB": {"V": 1.03}}, "ground_state": {"method": "r²SCAN+U+rVV10", "program": "dft", "energy_above_hull_meV_per_atom": 3, "band_gap_eV": 0.62, "magnetic_order": "ferromagnetic", "kind_of_order_is_decided_in_this_method": false}, "notes_on_the_results": {"notes": ["Both edges belong to the majority spin.", "The remaining notes are on the crystal's structure and ground state.", "The crystal's structure is within 0.1 Å of space group I4/mmm.", "The crystal's relaxation began in space group Fm-3m with 9 atoms in the primitive cell, and didn't keep that symmetry.", "The magnetic order is undecided, since the lowest states are too close to rank with confidence. The spins lie 7.2 Å or more apart and hardly couple, so they would be paramagnetic at all but the lowest temperatures.", "The gap depends on the order: in r²SCAN+U+rVV10 and on the same k-points, another state, with opposed spins and no net moment, has a gap that is 0.20 eV wider."]}, "run_times": {"this_property": ["HSE06 single point with band energies (9 atoms, 3×3×3 k-mesh, bands at 6 k-points, spin-polarised): 32 s on 16 vCPUs (Intel Xeon)."]}}